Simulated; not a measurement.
{"formula": "C9H7N7", "space_group": "Pc", "property": "orbital make-up of the electronic states", "method": {"name": "r²SCAN+rVV10, with Löwdin's projections of the states", "program": "our DFT code", "known_error": "In our tests on 61 crystals, our DFT code and VASP agreed within 0.05 eV on a centre and 1 point on a share nine times in ten, but another choice of orbitals often changes a share by 10 to 60% of itself, and typically moves a centre by 0.1 eV, or by 0.3 for an early metal's d and 0.7 for a metal's p."}, "notes": ["Our DFT code projects the states on free atoms' orbitals, made orthogonal by Löwdin's method, and our own script averages over energy, so counts and shares are approximate.", "A shell's centre is the mean energy of the middle 80% of its filled states, over all its element's atoms, and its marks are the means around their 10% and 90% points. Its count includes its share of the bonds, so a formally empty shell has one too.", "Energies are from the valence-band top, and states are counted down to −12 eV. A shell may have gaps between its marks, so its centre is a mean and needn't be a level. Weight in a distant band can pull a mark far out, and the centre too.", "The shares of the highest filled and the lowest empty state are means over any states that are degenerate with them. Those within 0.3 eV can differ, since a flatter band nearby can outweigh that state.", "The rest of the states lies in shells that aren't named, such as most elements' outer s, or in no orbital, as between the atoms.", "The remaining notes are on the crystal's structure and ground state.", "In a crystal of molecules, the gap in r²SCAN+rVV10 was typically 35 to 45% narrower than by G₀W₀ in our tests."], "caution": "Some of these results are doubtful; see the notes after them.", "values": {"filled_shells": {"C 2p": {"electrons_per_atom": 2.7, "centre_eV": -4.84, "lower_mark_eV": -9.9, "upper_mark_eV": -0.7}, "H 1s": {"electrons_per_atom": 0.7, "centre_eV": -6.27, "lower_mark_eV": -10.1, "upper_mark_eV": -3.0}, "N 2p": {"electrons_per_atom": 3.4, "centre_eV": -4.45, "lower_mark_eV": -10.6, "upper_mark_eV": -1.0}}, "shares_within_0.3_eV_of_the_valence_band_top_percent": {"C 2p": 70, "N 2p": 29, "the rest": 1}, "shares_within_0.3_eV_of_the_conduction_band_bottom_percent": {"C 2p": 72, "N 2p": 24, "the rest": 3}, "shares_of_the_highest_filled_state_percent": {"C 2p": 87, "N 2p": 12, "the rest": 1}, "shares_of_the_lowest_empty_state_percent": {"C 2p": 71, "N 2p": 24, "the rest": 5}}, "structure": {"cell": {"a": 3.6, "b": 7.729, "c": 15.44, "beta": 92.56}, "sites": [["C", "2a", 0, 0.0001, 0], ["C", "2a", 0.1065, 0.1382, 0.9424], ["C", "2a", 0.1165, 0.3096, 0.9713], ["C", "2a", 0.209, 0.0995, 0.8584], ["C", "2a", 0.2331, 0.4396, 0.9174], ["C", "2a", 0.3277, 0.2288, 0.804], ["C", "2a", 0.34, 0.3983, 0.8342], ["C", "2a", 0.4691, 0.4556, 0.193], ["C", "2a", 0.6233, 0.314, 0.3101], ["H", "2a", 0.0334, 0.3429, 0.0358], ["H", "2a", 0.1946, 0.0321, 0.3347], ["H", "2a", 0.2372, 0.4277, 0.4399], ["H", "2a", 0.4188, 0.1961, 0.7401], ["H", "2a", 0.3595, 0.4453, 0.6496], ["H", "2a", 0.6706, 0.282, 0.3777], ["H", "2a", 0.7488, 0.1333, 0.1057], ["N", "2a", 0.0543, 0.1682, 0.4886], ["N", "2a", 0.4682, 0.4661, 0.2812], ["N", "2a", 0.6139, 0.3074, 0.1706], ["N", "2a", 0.7142, 0.2177, 0.2451], ["N", "2a", 0.7954, 0.1353, 0.6123], ["N", "2a", 0.8416, 0.0206, 0.0765], ["N", "2a", 0.9245, 0.2472, 0.5591]], "relaxed_in": "r²SCAN+rVV10", "starting_structure": "a measured one from the Crystallography Open Database"}, "ground_state": {"method": "r²SCAN+rVV10", "program": "our DFT code", "energy_above_hull_meV_per_atom": 274, "magnetic_order": "none"}, "notes_on_the_results": {"notes": ["What a shell has below the lowest energy that is counted, as in the 2s bands of N, O and F, is left out, so its count can be short. That limit may run through a band here, so the marks and centres of H 1s and N 2p may depend on it.", "The remaining notes are on the crystal's structure and ground state.", "Its volume ends 5% smaller than in the measured structure from which it began. The calculation leaves out thermal and zero-point expansion."]}, "run_times": {"this_property": ["Our DFT code, r²SCAN+rVV10 single point with density of states (46 atoms, 84 k-points, 448-point k-mesh for the density of states): 75 s on 16 vCPUs (AMD EPYC)."]}}